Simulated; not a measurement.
{"formula": "V2NiPd3", "space_group": "Pmm2", "property": "magnetic moments under pressure", "method": {"name": "r²SCAN, from cells of slightly less and more volume with the shape and atoms relaxed, at 0 K", "program": "dft", "known_error": "In our tests of r²SCAN on three strongly magnetic metals, the net moment's fall with pressure was within 12% of the measured one in two of them, but three times too small in YFe₂, and in 29 crystals whose d ln m/d ln V was 1 or more, another meta-GGA found no magnetic order in half, and typically differed by a factor of two in the rest."}, "notes": ["r²SCAN can give V, Cr or Mn moments that are too large, or that the real metal lacks, and may then make it far too soft. In one test, on ten metals in which a third or more of the atoms were of those elements and had at least 1 μB, three bulk moduli were 24 to 43% below the measured ones, and the rest within 18%.", "The remaining notes are on the crystal's structure and ground state.", "r²SCAN can give a metal moments that are too large, or that the real one lacks, and can choose the wrong order."], "caution": "The crystal's structure or ground state is in some doubt; see the notes after the results.", "values": {"log_moment_slope_with_log_volume": 3.3, "hydrostatic_bulk_modulus_GPa": 181}, "structure": {"cell": {"a": 2.703, "b": 3.718, "c": 8.153}, "sites": [["V", "1a", 0, 0, 0], ["V", "1d", 0.5, 0.5, 0.4809], ["Ni", "1a", 0, 0, 0.3261], ["Pd", "1a", 0, 0, 0.6449], ["Pd", "1d", 0.5, 0.5, 0.1691], ["Pd", "1d", 0.5, 0.5, 0.8325]], "relaxed_in": "r²SCAN", "starting_structure": "a calculated one from the Open Quantum Materials Database"}, "ground_state": {"method": "r²SCAN", "program": "dft", "energy_above_hull_meV_per_atom": 34, "magnetic_order": "antiferromagnetic"}, "notes_on_the_results": {"notes": ["With 2% less and more volume (steps of 0.02 in ln V), and the shape and atoms relaxed, in the same magnetic order, the pressure changes by +3.80 and −3.43 GPa, which is a bulk modulus of 181 GPa. Each 1% of volume changes a by 0.38%, b by 0.28% and c by 0.35%.", "The integral of the spin density's size, which is 0.60 μB per atom, changes by −6.83% when squeezed and by +6.38% when stretched, so d ln m/d ln V is 3.30.", "The remaining notes are on the crystal's structure and ground state.", "In its magnetic order, a distortion strains the crystal by up to 0.3%, which is averaged out in the structure that is given."]}, "run_times": {"this_property": ["r²SCAN relaxation in a fixed cell, 9 runs (12 atoms, 528 k-points, spin-polarised): from 50 s (1 step) to 1.8 min (3 steps) on 16 vCPUs (AMD EPYC), summing to 11 min."]}}